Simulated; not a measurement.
{"formula": "Pd2TiIn", "space_group": "Fm-3m", "property": "plasma frequency and Fermi velocity", "method": {"name": "r²SCAN", "program": "The DFT code and BoltzTraP2 26.3.1", "known_error": "In our tests on 28 metals, its plasma frequencies missed the measured ones by 13% in the median and were mostly too high, most of all in the magnets Fe and FeSn, at 1.7 and 2.6 times the measured."}, "notes": ["BoltzTraP2 interpolated the bands from 256 irreducible k-points. The sums over the Fermi surface are at 300 K, without spin–orbit coupling. The plasma frequency is Drude's, unscreened. All electrons are taken to have one mean free path λ, which isn't calculated. Correlations that make electrons heavier are left out."], "caution": "The crystal's structure or ground state is in some doubt; see the notes after the results.", "structure": {"cell": {"a": 6.401}, "sites": [["Pd", "8c", 0.25, 0.25, 0.25], ["Ti", "4a", 0, 0, 0], ["In", "4b", 0.5, 0.5, 0.5]], "relaxed_in": "r²SCAN", "starting_structure": "a calculated one from the Materials Cloud three-dimensional crystals database, as copied in the data set Massive Atomic Diversity"}, "values": {"plasma_frequency_eV": 3.96, "rms_fermi_velocity_1e5_m_per_s": 3.4, "resistivity_times_mean_free_path_1e-16_ohm_m2": 11.4}, "ground_state": {"method": "r²SCAN", "program": "dft", "energy_above_hull_meV_per_atom": 0, "magnetic_order": "none"}, "notes_on_the_results": {"notes": ["The remaining notes are on the crystal's structure and ground state.", "Learned potentials relaxed some other structures of this formula and put them higher, and DFT didn't calculate them, so one may still be lower."]}, "run_times": {"this_property": ["r²SCAN single point with band energies, 5 runs (4 atoms, 9×9×9 k-mesh): from 2 s (bands at 47 k-points) to 11 s (bands at 320 k-points) on 4 vCPUs, summing to 25 s.", "BoltzTraP2, band interpolation and Boltzmann transport, 3 runs (4 atoms, 4 bands): from 3 s (47 irreducible k-points) to 3 s (256 irreducible k-points) on 4 vCPUs (AMD EPYC), summing to 9 s.", "Together these used 2.3 vCPU-minutes."]}}